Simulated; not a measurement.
{"formula": "Mg2PdCuGa4", "space_group": "Amm2", "property": "orbital make-up of the electronic states", "method": {"name": "r²SCAN, with Löwdin's projections of the states", "program": "our DFT code", "known_error": "In our tests on 61 crystals, our DFT code and VASP agreed within 0.05 eV on a centre and 1 point on a share nine times in ten, but another choice of orbitals often changes a share by 10 to 60% of itself, and typically moves a centre by 0.1 eV, or by 0.3 for an early metal's d and 0.7 for a metal's p."}, "notes": ["Our DFT code projects the states on free atoms' orbitals, made orthogonal by Löwdin's method, and our own script averages over energy, so counts and shares are approximate.", "A shell's centre is the mean energy of the middle 80% of its filled states, over all its element's atoms, and its marks are the means around their 10% and 90% points. Its count includes its share of the bonds, so a formally empty shell has one too.", "Energies are from the Fermi level, and states are counted down to −12 eV, or −17 for Ga 4s and Ga 4p. A shell may have gaps between its marks, so its centre is a mean and needn't be a level. Weight in a distant band can pull a mark far out, and the centre too.", "Densities of states are of both spins, and are converged to about 5%, except beside narrow peaks and in dips. Those at the Fermi level are averaged over about 0.1 eV, so beside a steep edge they take in its tail.", "The rest of the states lies in shells that aren't named, such as most elements' outer s, or in no orbital, as between the atoms. Most metals' empty p shells aren't projected on, so their neighbours' counts and shares take in part of that weight."], "values": {"filled_shells": {"Pd 4d": {"electrons_per_atom": 9.3, "centre_eV": -3.98, "lower_mark_eV": -5.4, "upper_mark_eV": -2.5}, "Cu 3d": {"electrons_per_atom": 9.7, "centre_eV": -3.81, "lower_mark_eV": -4.7, "upper_mark_eV": -3.0}, "Ga 4s": {"electrons_per_atom": 1.2, "centre_eV": -6.65, "lower_mark_eV": -9.8, "upper_mark_eV": -1.8}, "Ga 4p": {"electrons_per_atom": 2.6, "centre_eV": -3.55, "lower_mark_eV": -7.9, "upper_mark_eV": -0.7}}, "states_at_the_fermi_level_per_eV_per_atom": 0.23, "mean_states_per_eV_per_atom_in_ranges_from_the_fermi_level": {"−1.5 to 0 eV": 0.34, "−0.3 to 0 eV": 0.25, "0 to 0.3 eV": 0.22, "0 to 1.5 eV": 0.24}, "shares_at_the_fermi_level_percent": {"Ga 4p": 60, "Ga 4s": 12, "Pd 4d": 7, "Cu 3d": 4, "the rest": 17}, "states_at_the_fermi_level_per_eV_per_atom_of_its_element": {"Pd 4d": 0.13, "Cu 3d": 0.069, "Ga 4s": 0.058, "Ga 4p": 0.28}}, "structure": {"cell": {"a": 6.973, "b": 4.051, "c": 9.286}, "sites": [["Mg", "2a", 0, 0, 0], ["Mg", "2b", 0.5, 0, 0.1461], ["Pd", "2a", 0, 0, 0.2884], ["Cu", "2b", 0.5, 0, 0.8596], ["Ga", "4c", 0.2024, 0, 0.7099], ["Ga", "4c", 0.3094, 0, 0.4373]], "relaxed_in": "r²SCAN", "starting_structure": "a calculated one from the Open Quantum Materials Database"}, "ground_state": {"method": "r²SCAN", "program": "our DFT code", "energy_above_hull_meV_per_atom": 0, "magnetic_order": "none"}, "notes_on_the_results": {"notes": ["Within 1.5 eV of the Fermi level the density of states, per eV and atom and averaged over about 0.1 eV, is highest (0.42) at −1.10 eV. Within 1.5 eV of the Fermi level it is lowest (0.21) at +0.90 eV."]}, "run_times": {"this_property": ["Our DFT code, r²SCAN single point with density of states (8 atoms, 500 k-points, 3,240-point k-mesh for the density of states): 43 s on 16 vCPUs (AMD EPYC)."]}}